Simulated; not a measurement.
{"material": "amorphous SiO₂/largely crystalline HfO₂ with an oxide layer of 50% La and 50% Pa", "family": "dipole layers between amorphous silica and largely crystalline hafnia", "design": {"dopant": "La", "codopant": "Pa", "share": 50}, "added_cations_1e14_per_cm2": {"La": 3.63, "Pa": 3.63}, "method": "Learned potentials made this structure. NEP89 quenched the two films, and PET-MAD relaxed them, and then, with every mass set to 25 u, melted the middle of the stack at 5000 K, held it at 3200 K for 4.5 ps, cooled it to 1400 K in 9 ps and then to 100 K, and relaxed it. r²SCAN at 500 eV (PAW, Γ point, dipole correction) then relaxed it for up to 12 steps, towards 0.12 eV/Å. Atoms tagged 0 stayed where the potentials put them, and those tagged 2 moved as one body. The undoped stacks' and crystalline oxides' values were calculated beforehand in the DFT code, with the same PAW files. A threshold shift is the vacuum step of a blank, which is the same stack with a layer of HfO₂, less this stack's.", "check_against_measurements": "This method missed its check: for six elements, differences between mean shifts were 0.32 V off, where 0.25 was allowed and predicting no change gives 0.44. That supports a large change's direction, and not its size. The other quantities are unchecked. No measured shift was compared for Pa.", "limits": "There is no silicon channel, gate metal or fixed charge, and the layer was put at the interface by hand. The potentials have no explicit long-range electrostatics. PET-MAD's energies favour large dipoles more than r²SCAN's do, so it probably exaggerates differences between layers. The slab's free faces can set its gap. The melt's height is fixed by an assumed volume for each oxide, which the added thickness mostly repeats.", "note": "This is one small glass. Its step scatters from glass to glass by 0.6 to 1.2 V, depending on the layer, so only the mean of many is a prediction. A state's shares are as the DFT code divides it among the atoms, and another division would give other shares.", "zero_of_the_shifts": "The blank only adds HfO₂ to HfO₂, which should shift nothing, yet its vacuum step lies 0.26 ± 0.05 V from that of the stack with no layer, for an unknown cause. So the zero of these shifts is unsure by about that much, and those from the blank were mostly more negative than the measured ones.", "threshold_shift_of_all_cells_V": {"mean": -0.387, "standard_error": 0.07, "cells": 128, "mean_from_the_stack_with_no_layer": -0.122}, "r2SCAN": {"vacuum_step_hafnia_less_silica_eV": -1.107, "slab_gap_eV": 2.918, "highest_filled_state_shares": {"O": 0.95, "Si": 0.0, "Hf": 0.05, "La": 0.0, "Pa": 0.0}, "lowest_empty_state_shares": {"O": 0.11, "Si": 0.0, "Hf": 0.01, "La": 0.0, "Pa": 0.88}, "threshold_shift_V": -1.278, "largest_force_left_eV_per_angstrom": 0.099, "dopants": {"La": {"effective_coordination_number": 5.23, "oxygen_bond_angstrom": 2.415, "share_of_its_oxygens_on_Si": 0.67, "share_of_its_oxygens_on_Hf": 0.43}, "Pa": {"effective_coordination_number": 6.33, "oxygen_bond_angstrom": 2.23, "share_of_its_oxygens_on_Si": 0.36, "share_of_its_oxygens_on_Hf": 0.64}}, "Si_O_Si_bridges": 40, "oxygens_on_one_Si": 16, "O_O_bonds": 0}, "structure_from_the_learned_potentials": {"cell_angstrom": [10.5, 10.5, 30.0], "elements": "O Si Si Si O O O Si O O O Si Si O Si O Si Si Si O Si O O Si O O O Si Si O O O O O Si O O Si O O Si O O O O Si O O Si O O O O Si O Si O O O Si Si O O Si O O O O O O O O Hf O O Hf O O O O Hf O O Hf Hf O Hf O O O Hf O Hf O O O O O Hf O Hf O O O Hf O O Hf O O Hf Hf O O Hf O O O O Hf Hf O O O O Hf O Hf O O Hf O O O Hf O O O Hf O Hf O O Hf O O La O O O O Pa O O O O O O O O Pa La La O O Pa La Pa", "tags": "111000111110010001101110010110011100010110000011001010110000011100100001212122111212211222111112212121112212111121222211221111222212112222221121111111111111111111111111", "positions_angstrom": [[5.604, 5.859, 17.342], [4.358, 3.978, 11.622], [6.397, 7.386, 9.286], [1.159, 3.825, 6.102], [6.919, 7.622, 6.118], [6.469, 1.469, 6.34], [10.459, 4.118, 10.034], [9.822, 4.187, 11.526], [9.876, 4.609, 14.687], [1.344, 2.617, 14.525], [3.049, 8.327, 10.774], [8.874, 3.632, 6.428], [10.361, 4.846, 8.603], [4.729, 2.462, 12.151], [3.841, 4.795, 5.906], [1.033, 4.197, 7.689], [7.846, 0.888, 7.017], [8.175, 0.68, 10.173], [4.147, 9.32, 10.189], [4.77, 3.497, 5.507], [7.17, 5.412, 11.592], [9.691, 1.251, 9.86], [2.175, 8.26, 16.619], [8.081, 8.376, 7.002], [1.217, 0.791, 8.339], [5.725, 4.824, 12.043], [1.856, 8.238, 7.52], [5.951, 9.908, 14.59], [0.326, 0.099, 9.508], [8.982, 2.022, 6.721], [10.392, 9.069, 8.972], [4.67, 10.342, 15.509], [5.525, 8.457, 10.088], [10.211, 8.153, 12.33], [2.26, 1.358, 7.236], [3.602, 4.779, 7.505], [3.718, 9.927, 8.73], [10.362, 3.095, 14.202], [2.317, 4.683, 5.314], [8.211, 4.23, 11.303], [5.546, 1.068, 11.837], [7.567, 8.204, 8.561], [1.594, 2.268, 6.088], [10.159, 4.002, 5.476], [4.715, 6.122, 5.585], [6.066, 3.047, 6.39], [3.204, 4.847, 12.288], [6.918, 1.366, 10.978], [0.318, 7.854, 7.996], [0.245, 6.421, 8.769], [0.773, 10.223, 11.041], [8.157, 9.908, 6.461], [9.131, 8.506, 14.972], [4.162, 3.597, 8.448], [10.124, 3.002, 12.57], [9.996, 9.724, 11.99], [7.372, 3.883, 5.866], [3.384, 2.216, 8.049], [7.768, 0.681, 8.602], [3.17, 9.232, 7.353], [5.41, 7.195, 6.594], [4.14, 3.932, 10.009], [7.026, 6.301, 10.277], [2.376, 7.946, 15.013], [5.585, 6.609, 8.11], [2.811, 0.039, 6.46], [4.493, 0.151, 11.035], [9.612, 7.793, 6.875], [8.996, 4.578, 7.75], [4.389, 8.449, 6.662], [5.712, 3.369, 7.962], [8.587, 9.888, 11.104], [4.282, 0.033, 24.257], [9.413, 9.401, 19.794], [5.754, 0.034, 22.872], [4.869, 3.654, 17.307], [2.989, 8.791, 24.63], [8.274, 7.032, 22.678], [7.195, 8.798, 21.054], [4.405, 6.973, 19.561], [9.29, 0.154, 15.234], [8.278, 3.533, 22.679], [0.624, 0.014, 16.134], [4.282, 3.534, 24.26], [6.866, 5.286, 23.164], [4.16, 1.562, 20.382], [0.56, 5.077, 19.237], [5.749, 7.035, 22.87], [0.183, 1.783, 24.68], [0.182, 8.785, 24.683], [8.166, 3.504, 20.392], [0.419, 7.111, 20.036], [3.716, 6.716, 17.301], [10.311, 3.66, 17.874], [1.963, 5.205, 20.999], [3.029, 0.035, 22.672], [5.43, 8.782, 24.686], [7.29, 7.302, 18.825], [9.534, 3.533, 24.261], [9.043, 5.457, 19.521], [1.616, 5.288, 23.158], [2.125, 6.353, 18.521], [1.23, 0.309, 18.922], [7.84, 6.26, 15.697], [1.619, 1.786, 23.157], [0.498, 7.037, 22.868], [2.48, 9.184, 14.018], [6.869, 1.784, 23.166], [2.012, 8.844, 21.054], [7.009, 3.896, 18.651], [7.752, 0.162, 20.237], [6.004, 5.731, 19.348], [5.754, 3.535, 22.873], [6.99, 5.224, 21.047], [1.618, 8.786, 23.156], [0.503, 0.036, 22.867], [0.181, 5.285, 24.683], [5.427, 5.285, 24.686], [6.135, 3.793, 15.756], [3.25, 3.294, 20.552], [9.532, 7.034, 24.26], [8.28, 0.028, 22.68], [10.202, 3.584, 20.504], [1.636, 1.789, 21.006], [7.6, 6.236, 12.918], [0.365, 2.156, 19.222], [3.027, 3.536, 22.676], [9.537, 0.032, 24.259], [8.24, 5.286, 24.634], [8.243, 1.786, 24.635], [2.781, 0.14, 20.436], [2.987, 5.29, 24.629], [6.577, 0.012, 18.689], [4.197, 1.779, 17.222], [6.868, 8.784, 23.163], [3.022, 7.044, 22.674], [0.501, 3.536, 22.868], [2.99, 1.787, 24.629], [4.279, 7.036, 24.258], [5.431, 1.784, 24.686], [2.615, 7.045, 20.446], [7.061, 1.883, 21.077], [8.24, 8.784, 24.636], [4.919, 10.407, 17.656], [9.911, 0.085, 13.344], [4.557, 4.253, 19.386], [1.947, 6.85, 11.964], [9.734, 7.438, 17.52], [3.728, 7.022, 15.181], [1.218, 6.95, 14.389], [5.876, 0.285, 13.209], [9.53, 6.729, 13.989], [7.243, 10.442, 15.446], [1.976, 3.452, 19.044], [8.922, 1.666, 19.384], [5.431, 8.439, 17.142], [3.59, 9.682, 18.879], [10.374, 5.57, 12.163], [8.93, 9.857, 17.211], [3.456, 4.819, 16.663], [0.348, 9.077, 17.911], [8.368, 4.02, 16.624], [5.686, 5.853, 14.575], [6.212, 8.312, 14.507], [9.268, 2.202, 15.088], [7.518, 8.167, 16.8], [2.528, 0.8, 15.013], [8.82, 7.408, 20.396]]}, "structure_after_r2SCAN": {"cell_angstrom": [10.5, 10.5, 30.0], "elements": "O Si Si Si O O O Si O O O Si Si O Si O Si Si Si O Si O O Si O O O Si Si O O O O O Si O O Si O O Si O O O O Si O O Si O O O O Si O Si O O O Si Si O O Si O O O O O O O O Hf O O Hf O O O O Hf O O Hf Hf O Hf O O O Hf O Hf O O O O O Hf O Hf O O O Hf O O Hf O O Hf Hf O O Hf O O O O Hf Hf O O O O Hf O Hf O O Hf O O O Hf O O O Hf O Hf O O Hf O O La O O O O Pa O O O O O O O O Pa La La O O Pa La Pa", "tags": "111000111110010001101110010110011100010110000011001010110000011100100001212122111212211222111112212121112212111121222211221111222212112222221121111111111111111111111111", "positions_angstrom": [[5.803, 6.353, 17.166], [4.355, 4.005, 11.616], [6.398, 7.388, 9.282], [1.159, 3.825, 6.102], [6.919, 7.622, 6.118], [6.469, 1.469, 6.34], [10.46, 4.13, 10.034], [9.822, 4.244, 11.516], [9.899, 4.698, 14.622], [1.381, 2.764, 14.504], [3.06, 8.322, 10.742], [8.874, 3.632, 6.428], [10.361, 4.846, 8.603], [4.715, 2.478, 12.127], [3.841, 4.795, 5.906], [1.033, 4.197, 7.689], [7.846, 0.888, 7.017], [8.188, 0.713, 10.164], [4.16, 9.324, 10.179], [4.77, 3.497, 5.507], [7.169, 5.433, 11.589], [9.699, 1.275, 9.839], [2.263, 8.593, 16.435], [8.081, 8.376, 7.002], [1.217, 0.791, 8.339], [5.729, 4.832, 12.03], [1.856, 8.238, 7.52], [5.942, 10.075, 14.587], [0.321, 0.106, 9.49], [8.982, 2.022, 6.721], [10.392, 9.069, 8.972], [4.628, 10.602, 15.403], [5.539, 8.465, 10.091], [10.221, 8.205, 12.333], [2.26, 1.358, 7.236], [3.602, 4.779, 7.505], [3.718, 9.927, 8.73], [10.393, 3.191, 14.161], [2.317, 4.683, 5.314], [8.209, 4.241, 11.322], [5.556, 1.103, 11.787], [7.567, 8.204, 8.561], [1.594, 2.268, 6.088], [10.159, 4.002, 5.476], [4.715, 6.122, 5.585], [6.066, 3.047, 6.39], [3.22, 4.888, 12.3], [6.92, 1.413, 10.934], [0.318, 7.854, 7.996], [0.245, 6.421, 8.769], [0.797, 10.254, 11.016], [8.157, 9.908, 6.461], [9.057, 8.633, 14.88], [4.162, 3.597, 8.448], [10.176, 3.055, 12.537], [10.037, 9.776, 11.984], [7.372, 3.883, 5.866], [3.384, 2.216, 8.049], [7.768, 0.681, 8.602], [3.17, 9.232, 7.353], [5.41, 7.195, 6.594], [4.131, 3.952, 10.006], [7.038, 6.3, 10.26], [2.363, 8.068, 14.883], [5.585, 6.609, 8.11], [2.811, 0.039, 6.46], [4.497, 0.158, 11.028], [9.612, 7.793, 6.875], [8.996, 4.578, 7.75], [4.389, 8.449, 6.662], [5.712, 3.369, 7.962], [8.61, 9.952, 11.134], [4.345, 0.522, 24.155], [9.427, 9.788, 19.67], [5.818, 0.523, 22.77], [4.87, 3.926, 17.323], [3.053, 9.279, 24.528], [8.338, 7.521, 22.576], [7.262, 9.277, 20.962], [4.485, 7.335, 19.433], [9.288, 0.239, 15.182], [8.341, 4.022, 22.577], [0.618, 0.156, 16.052], [4.345, 4.022, 24.158], [6.93, 5.775, 23.062], [4.155, 2.02, 20.214], [0.613, 5.588, 19.056], [5.813, 7.523, 22.768], [0.246, 2.272, 24.578], [0.246, 9.273, 24.581], [8.266, 3.965, 20.326], [0.5, 7.642, 19.912], [3.837, 7.184, 17.209], [10.35, 4.15, 17.756], [2.021, 5.697, 20.876], [3.092, 0.523, 22.57], [5.493, 9.271, 24.584], [7.417, 7.716, 18.751], [9.597, 4.022, 24.159], [9.141, 5.93, 19.572], [1.679, 5.777, 23.056], [2.2, 6.88, 18.402], [1.198, 0.704, 18.842], [7.962, 6.378, 15.602], [1.683, 2.274, 23.055], [0.561, 7.526, 22.766], [2.412, 9.188, 13.741], [6.933, 2.272, 23.064], [2.083, 9.31, 20.976], [7.108, 4.339, 18.579], [7.804, 0.621, 20.101], [6.115, 6.136, 19.207], [5.817, 4.023, 22.771], [7.06, 5.734, 20.947], [1.682, 9.275, 23.054], [0.566, 0.524, 22.765], [0.244, 5.774, 24.581], [5.491, 5.774, 24.584], [6.125, 3.992, 15.757], [3.276, 3.762, 20.455], [9.595, 7.523, 24.158], [8.343, 0.516, 22.578], [10.286, 4.025, 20.372], [1.674, 2.271, 20.889], [7.579, 6.288, 12.899], [0.438, 2.617, 19.102], [3.09, 4.025, 22.574], [9.6, 0.52, 24.157], [8.304, 5.775, 24.532], [8.306, 2.275, 24.533], [2.778, 0.597, 20.306], [3.05, 5.779, 24.527], [6.559, 0.532, 18.613], [4.165, 2.109, 17.138], [6.931, 9.273, 23.061], [3.086, 7.532, 22.572], [0.565, 4.025, 22.766], [3.054, 2.276, 24.527], [4.342, 7.524, 24.156], [5.494, 2.272, 24.584], [2.692, 7.523, 20.335], [7.156, 2.343, 20.975], [8.304, 9.272, 24.534], [4.921, 10.772, 17.584], [10.019, 0.174, 13.32], [4.652, 4.654, 19.311], [1.941, 6.904, 11.97], [9.972, 7.622, 17.448], [3.766, 7.248, 15.024], [1.182, 7.024, 14.413], [5.946, 0.321, 13.145], [9.502, 6.81, 13.976], [7.215, 10.611, 15.466], [2.033, 3.949, 18.916], [8.982, 2.128, 19.23], [5.405, 8.814, 17.13], [3.562, 10.039, 18.78], [10.332, 5.651, 12.133], [8.943, 9.932, 17.129], [3.635, 5.23, 16.63], [0.428, 9.32, 17.871], [8.388, 4.104, 16.524], [5.638, 5.918, 14.548], [6.236, 8.466, 14.608], [9.289, 2.294, 15.026], [7.469, 8.304, 16.658], [2.451, 0.828, 14.716], [8.882, 7.854, 20.387]]}, "run_times": ["melt and quench of 2 cells with the learned potential PET-MAD, 64 runs (168 atoms): 1,933 to 6,230 s each on 4 vCPUs (AMD EPYC, Intel Xeon).", "r²SCAN relaxation, 128 runs (168 atoms): 371 to 2,107 s each on 16 vCPUs (AMD EPYC, Intel Xeon).", "HSE06 single point, 4 runs (168 atoms): 621 to 896 s each on 16 vCPUs (AMD EPYC, Intel Xeon)."]}